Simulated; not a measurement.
{"conductor": "Cu (fcc)", "grain_boundary": "asymmetric 35.4° boundary (1 -4 1)/(-11 -4 5) (Σ27)", "series": ["Asymmetric high-angle grain boundaries in Cu (fcc)", "The asymmetric 35.4° boundary (1 -4 1)/(-11 -4 5) (Σ27) in cubic conductors"], "method_of_the_energies": "Plane-wave PAW DFT in our DFT code, at 0 K, without vibrations or spin–orbit coupling. The periodic cell has 228 atoms, and two boundaries about 16 Å apart, which an inversion makes alike. r²SCAN relaxed its atoms (to 0.015 eV/Å, on a coarser mesh, and without the program's test for saddles) and its third vector. The energies are single points on a mesh of 116 k-points in the whole zone, in 2 layers along the normal, with a Gaussian smearing of 0.15 eV extrapolated to none, and with the search for lower electronic states on. Those in PBEsol and RPBE are on r²SCAN's structures, scaled evenly to each method's own bulk volume. The plane waves fade out smoothly around 450 eV in r²SCAN, 450 eV in PBEsol and 450 eV in RPBE. The boundary's energy is the excess over the perfect crystal, on the same k-points in the plane, so that much of their error cancels.", "method_of_the_resistance": "Landauer transmission at zero bias between two semi-infinite perfect crystals, from plane-wave PAW DFT in our DFT code, in r²SCAN, PBEsol and LAK (the meta-GGA of Lebeda, Aschebrock and Kümmel), all on one structure. The junction's potential comes from a slab of 331 atoms, with about 15 Å or more of each crystal, k-points that span 38 Å or more, a Gaussian smearing of 0.1 eV and no search for lower electronic states. Each crystal's potential comes from a bulk run of its own. The plane waves fade out smoothly around 450 eV in r²SCAN, 360 eV in PBEsol and 570 eV in LAK. The conductance per area, G, is averaged over the electrons' energies at 300 K, with the atoms at rest, and is summed over 72 inequivalent k-points in r²SCAN, on a fixed mesh of 14×10. With G₁ and G₂ the perfect crystals' ballistic conductances, the specific resistance is 1/G − (1/G₁ + 1/G₂)/2, a formula that takes the arriving electrons' directions to be randomised. 1 fΩ m² is 10⁻¹⁵ Ω m². The junction is one boundary of the periodic cell, cut midway to the next on each side, and not relaxed again. The program's second, refined self-consistent run was left out.", "structure_found_by": "Learned potentials only proposed the structures. 2 independent searches, and one more from their best, made 2,136 trials on the learned NEP89 and PET-MAD-XS, many with annealing, that varied the grains' slide and the boundary's number of atoms. The learned PET-MAD ranked the best. r²SCAN relaxed 5 candidates, and this is the lowest that ended soundly, as the relaxation's mesh ranked them. No larger repeat was tried, and the search kept the boundary to a layer about 10 Å thick.", "tests": "These tests began from our usual meshes, which have a single layer of k-points along the normal. We tested one randomly drawn high-angle boundary in each of nine conductors, in r²SCAN. Grains about 1.7 times as thick changed the energy by at most 3%. Outside MoSi2, they changed the resistance by 4% in Cu and by under 2% in the rest. In six, 18 Å of each crystal in place of 11, and a finer sum over k-points, each changed the resistance by under 1%. MoSi2's changed by 7% with a longer slab and by 2% with a finer sum. Searches twice as long, from other seeds, changed the energy by at most 1.9% for eight boundaries in elemental metals and eight in compounds, but two of their resistances by 5 and 9%. For one boundary each in CoAl, RhAl, IrAl, NiSi and NiSi2, 22 Å of each crystal in place of 15 changed the resistance by at most 0.4%, though a crystal's potential had strayed by up to 0.5 eV. On 15 ordered grain boundaries in 11 conductors, 25 Å of each crystal in the slab changed the resistance by at most 0.5%. As a second code, SIESTA with TBtrans repeated 21 of our smaller general boundaries and faults in PBEsol, on the same structures and by the same formula. Of those, 9 had guests, and all were drawn at random. Our DFT code's whole resistance differed from SIESTA's by a median 0.9%, and by at most 19%.", "lab_check": "This method missed its lab check. As a share of what measured polycrystals show for each boundary crossed, which is itself uncertain by up to twofold, the median resistance of three to five clean general boundaries was about 110% in Al, 30% in Cu and 30% in Ni. Against less certain measurements it was about 110% in Ag, 50% in Au and 90% in Mo. In Zn the search gave too few boundaries to compare. Earlier studies by this method missed too, as real boundaries in bulk metals resisted more than the calculated ones. These energies haven't been compared with measurements.", "geometry": {"chosen": "At random, from the boundaries with unlike planes on the two sides that fit a small periodic cell, are turned by over 15° and lie over 10° from a symmetric one, leaving out those near Σ3 to Σ11. It stands for a general boundary, but isn't a draw from a real film's.", "lower grain": {"plane": "(1 -4 1)", "along_x": "[1 0 -1]"}, "upper grain": {"plane": "(-11 -4 5)", "along_x": "[1 -4 -1]"}, "disorientation_deg": 35.4, "that_smallest_equivalent_rotation's_axis_from_the_boundary's_normal_deg": 18, "sigma": 27, "largest_strain_of_either_grain_in_the_plane_percent": 0.0, "r²SCAN_lattice_constants_A": [3.576, 3.576, 3.576]}, "energy_J_m2": {"r²SCAN": 1.04, "PBEsol": 1.08, "RPBE": 0.84}, "resistance": {"r²SCAN": {"specific_resistance_fOhm_m2": 0.167, "conductance_per_fOhm_m2": 0.9511, "perfect_crystal's_ballistic_conductance_per_fOhm_m2": 1.13, "percent_of_channels_reflected": 15.9, "percent_that_must_reflect_for_want_of_a_channel_at_the_same_wavevector_of_this_cell": 3.0, "change_in_the_resistance_on_every_other_k_point_percent": -0.4}, "PBEsol": {"specific_resistance_fOhm_m2": 0.168, "conductance_per_fOhm_m2": 0.9524, "perfect_crystal's_ballistic_conductance_per_fOhm_m2": 1.13, "percent_of_channels_reflected": 16.0, "percent_that_must_reflect_for_want_of_a_channel_at_the_same_wavevector_of_this_cell": 3.0, "change_in_the_resistance_on_every_other_k_point_percent": -0.8}, "LAK": {"specific_resistance_fOhm_m2": 0.171, "conductance_per_fOhm_m2": 0.9458, "perfect_crystal's_ballistic_conductance_per_fOhm_m2": 1.13, "percent_of_channels_reflected": 16.2, "percent_that_must_reflect_for_want_of_a_channel_at_the_same_wavevector_of_this_cell": 3.0, "change_in_the_resistance_on_every_other_k_point_percent": -0.5}}, "its_range_across_methods_as_percent_of_their_mean": 2.5, "resistivity_that_one_such_boundary_across_a_line_every_10_nm_would_add_uOhm_cm": {"r²SCAN": 1.67, "PBEsol": 1.68, "LAK": 1.71}, "resistance_over_that_of_a_wall_that_scatters_every_electron_at_random": {"r²SCAN": 0.19, "PBEsol": 0.19, "LAK": 0.19}, "another_form_of_this_boundary": {"about": "In r²SCAN, the next form, as the relaxation's mesh ranked them.", "energy_J_m2": 1.04, "specific_resistance_fOhm_m2": 0.163}, "the_boundary": {"about": "In r²SCAN, against the perfect crystal with as many atoms. An atom is disturbed if its dozen or so nearest neighbours lie, as a root mean square, over 0.25 Å from their places on either side.", "repeat's_area_A2": 81.4, "excess_volume_A3_per_A2": 0.3, "disturbed_atoms_per_nm2": 46.7, "thickness_of_their_layer_A": 6.3, "change_in_pairs_within_3.05_A_per_nm2": {"Cu–Cu": -11.1}, "shortest_distances_A": {"Cu–Cu": {"here": 2.29, "in_the_bulk": 2.53}}, "roomiest_hole's_distance_to_its_atoms_A": {"here": 1.98, "in_the_bulk": 1.79}}, "structure": {"repeat_in_the_plane_A": [[7.5851, 0.0, 0.0], [2.5284, 10.727, 0.0]], "lower_crystal": {"fills_the_heights_below_A": -0.211, "vectors_A": [[-2.5284, 0.0, 0.0], [0.0, -10.727, 0.0], [1.2642, -4.1716, 0.4214]], "atoms_A": [["Cu", 3.793, 10.727, 0.0]]}, "atoms_between_A": [["Cu", 1.272, -0.003, -0.005], ["Cu", 3.793, 0.0, 0.0], ["Cu", 6.313, 0.003, 0.005], ["Cu", 7.57, 6.561, 0.438], ["Cu", 2.519, 6.564, 0.445], ["Cu", 5.045, 6.566, 0.451], ["Cu", 3.813, 2.366, 0.812], ["Cu", 1.301, 2.372, 0.823], ["Cu", 6.346, 2.372, 0.823], ["Cu", 2.499, 8.936, 1.3], ["Cu", 7.562, 8.946, 1.302], ["Cu", 5.026, 8.943, 1.314], ["Cu", 3.8, 4.744, 1.652], ["Cu", 1.272, 4.753, 1.655], ["Cu", 6.336, 4.754, 1.657], ["Cu", 7.632, 0.57, 2.069], ["Cu", 5.063, 0.577, 2.091], ["Cu", 2.554, 0.569, 2.13], ["Cu", 8.811, 7.152, 2.533], ["Cu", 6.314, 7.166, 2.563], ["Cu", 3.775, 7.137, 2.572], ["Cu", 7.639, 2.981, 2.917], ["Cu", 5.055, 2.953, 2.922], ["Cu", 2.577, 2.93, 2.967], ["Cu", 6.308, 9.52, 3.442], ["Cu", 3.711, 9.511, 3.449], ["Cu", 8.796, 9.532, 3.475], ["Cu", 5.087, 5.341, 3.715], ["Cu", 2.515, 5.269, 3.73], ["Cu", 7.596, 5.375, 3.781], ["Cu", 6.432, 1.166, 4.062], ["Cu", 1.329, 1.169, 4.223], ["Cu", 3.9, 1.131, 4.256], ["Cu", 2.395, 7.682, 4.602], ["Cu", 5.073, 7.752, 4.697], ["Cu", 7.546, 7.737, 4.773], ["Cu", 6.295, 3.622, 4.925], ["Cu", 1.261, 3.492, 5.072], ["Cu", 3.799, 3.44, 5.212], ["Cu", 4.956, 10.096, 5.481], ["Cu", 3.837, 5.923, 5.629], ["Cu", 7.51, 10.035, 5.739], ["Cu", 9.987, 10.316, 5.739], ["Cu", 8.878, 5.738, 5.873], ["Cu", 6.403, 5.958, 6.01], ["Cu", 5.705, 1.645, 6.18], ["Cu", 3.478, 8.285, 6.575], ["Cu", 1.043, 1.672, 6.625], ["Cu", 3.385, 1.266, 6.646], ["Cu", 7.134, 3.53, 7.118], ["Cu", 6.002, 8.571, 7.136], ["Cu", 8.324, 7.714, 7.198], ["Cu", 4.843, 4.55, 7.289], ["Cu", 2.471, 3.627, 7.473], ["Cu", 2.83, 6.152, 7.675], ["Cu", 4.162, 10.308, 7.784], ["Cu", 6.938, 0.865, 8.057], ["Cu", 4.878, 2.364, 8.252], ["Cu", 8.248, 5.294, 8.294], ["Cu", 7.262, 10.538, 8.347], ["Cu", 6.128, 6.47, 8.414], ["Cu", 9.611, 9.254, 8.587], ["Cu", 4.165, 7.909, 8.776], ["Cu", 2.754, 1.438, 8.99], ["Cu", 0.705, 2.762, 9.116], ["Cu", 6.213, 4.149, 9.361], ["Cu", 7.396, 8.311, 9.516], ["Cu", 4.124, 5.501, 9.539], ["Cu", 1.921, 7.012, 9.658], ["Cu", 5.396, 9.726, 9.83], ["Cu", 0.732, 0.358, 10.008], ["Cu", 6.199, 1.766, 10.198], ["Cu", 1.958, 4.56, 10.324], ["Cu", 4.042, 3.183, 10.332], ["Cu", 7.438, 5.958, 10.573], ["Cu", 5.385, 7.324, 10.759], ["Cu", 8.667, 10.085, 10.795], ["Cu", 3.234, 8.749, 10.868], ["Cu", 4.081, 0.778, 11.023], ["Cu", 1.959, 2.175, 11.251], ["Cu", 7.474, 3.556, 11.416], ["Cu", 5.357, 4.941, 11.6], ["Cu", 3.221, 6.351, 11.691], ["Cu", 8.672, 7.762, 11.82], ["Cu", 6.616, 9.123, 11.923], ["Cu", 4.526, 10.508, 12.09], ["Cu", 7.452, 1.145, 12.231], ["Cu", 5.34, 2.561, 12.388], ["Cu", 3.206, 3.972, 12.519], ["Cu", 8.705, 5.353, 12.654], ["Cu", 6.608, 6.738, 12.841], ["Cu", 4.498, 8.132, 12.958], ["Cu", 2.375, 9.521, 13.056], ["Cu", 5.335, 0.167, 13.153], ["Cu", 3.24, 1.568, 13.331], ["Cu", 1.125, 2.952, 13.508], ["Cu", 6.611, 4.346, 13.668], ["Cu", 4.486, 5.75, 13.804], ["Cu", 2.373, 7.143, 13.924], ["Cu", 7.858, 8.53, 14.068], ["Cu", 5.768, 9.909, 14.195], ["Cu", 1.134, 0.565, 14.328], ["Cu", 6.603, 1.953, 14.472], ["Cu", 4.489, 3.359, 14.616], ["Cu", 2.376, 4.753, 14.769], ["Cu", 7.863, 6.14, 14.928], ["Cu", 5.754, 7.532, 15.069], ["Cu", 3.647, 8.92, 15.187], ["Cu", 9.127, 10.306, 15.305], ["Cu", 4.497, 0.966, 15.437], ["Cu", 2.391, 2.356, 15.593], ["Cu", 7.867, 3.747, 15.759], ["Cu", 5.754, 5.146, 15.903], ["Cu", 3.639, 6.543, 16.042], ["Cu", 9.12, 7.929, 16.178], ["Cu", 7.02, 9.314, 16.31]], "upper_crystal": {"fills_the_heights_above_A": 16.38, "vectors_A": [[7.5851, 0.0, 0.0], [2.5284, 10.727, 0.0], [-2.107, 1.3905, 0.1405]], "atoms_A": [["Cu", 4.491, -1.413, 16.31]]}}, "run_times": ["r²SCAN relaxation of the bulk, in our DFT code (1 atoms): 6 s on 16 vCPUs (AMD EPYC).", "search for the boundary's low forms, on the learned potentials NEP89, PET-MAD-XS and PET-MAD, 3 runs: 1,913 to 2,051 s each on 32 vCPUs (AMD EPYC, Intel Xeon).", "r²SCAN relaxation of a form of the boundary, in our DFT code, 5 runs (212 to 230 atoms): 10 to 21 s each on one H200.", "r²SCAN single points of the grains' perfect crystals, in our DFT code (1 atoms): 7 s on one H200.", "r²SCAN single point of the bicrystal, in our DFT code, 2 runs (213 to 228 atoms): 112 to 156 s each on one H100.", "r²SCAN single points of the grains' perfect crystals, in our DFT code (1 atoms): 24 s on one H100.", "PBEsol relaxation of the bulk, in our DFT code (1 atoms): 6 s on 16 vCPUs (AMD EPYC).", "PBEsol single point of the bicrystal, in our DFT code (228 atoms): 101 s on one H100.", "PBEsol single points of the grains' perfect crystals, in our DFT code (1 atoms): 15 s on one H100.", "RPBE relaxation of the bulk, in our DFT code (1 atoms): 6 s on 16 vCPUs (AMD EPYC).", "RPBE single point of the bicrystal, in our DFT code (228 atoms): 211 s on one H100.", "RPBE single points of the grains' perfect crystals, in our DFT code (1 atoms): 19 s on one H100.", "r²SCAN transmission in our DFT code, 2 runs (322 to 331 atoms): 154 to 161 s each on one H200.", "PBEsol transmission in our DFT code (331 atoms): 133 s on one H200.", "LAK transmission in our DFT code (331 atoms): 230 s on one H200."]}